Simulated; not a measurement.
{"formula": "Bi2MnTe4", "space_group": "R-3m", "property": "the elastic constants, and the bulk, shear and Young's moduli", "method": {"name": "small strains, starting from the crystal as relaxed in LAK", "program": "VASP 6.6.1", "run_in": "LAK", "as_run": ["VASP strained the relaxed crystal, in LAK."], "by_quantity": ["bulk modulus: LAK, Hill's mean"], "in_general": "The cell is strained slightly along each independent direction, its atoms are relaxed, and the elastic constants are read from the stresses, in the ground state's own method and magnetic order. The moduli are Hill's means for a dense polycrystal at 0 K. They say how a perfect crystal gives at first, and nothing of when it yields or breaks. Our DFT code, VASP or ABINIT gives the forces and stresses, and our own scripts fit the constants to them. Outside our DFT code they also relax the atoms, and they correct VASP's stress for its cutoff."}, "notes": ["VASP strained the relaxed crystal, in LAK."], "values": {"bulk_modulus_in_GPa": 25, "shear_modulus_in_GPa": 12, "Young's_modulus_in_GPa": 30}, "structure": {"cell": {"a": 4.443, "c": 43.426}, "sites": [["Bi", "6c", 0, 0, 0.4209], ["Mn", "3a", 0, 0, 0], ["Te", "6c", 0, 0, 0.1274], ["Te", "6c", 0, 0, 0.297]], "relaxed_in": "LAK", "starting_structure": "a measured one from the Crystallography Open Database"}, "notes_on_the_results": {"notes": ["Elastic constants in GPa (atoms relaxed under strains of about 1%, x along a and y in the plane of a and b): C₁₁ = 53.6, C₁₂ = 25.7, C₁₃ = 14.2, C₃₃ = 29.3, C₄₄ = 9.3, C₁₄ = 0.6.", "A polycrystal, by Hill's mean: bulk modulus 25.5 GPa, shear modulus 11.6 GPa, Young's modulus 30.2 GPa, Poisson's ratio 0.30."]}, "run_times": {"this_calculation": ["The learned potential PET-OMat, finite-difference Hessian to precondition DFT's relaxation, 5 runs (7 atoms): 12 to 13 s each on 4 vCPUs (AMD EPYC), summing to 61 s.", "VASP, LAK relaxation in a fixed cell for the elastic constants, 5 runs (7 atoms, 100 k-points, spin-polarised): from 4.4 min (3 steps) to 18 min (4 steps) on 16 vCPUs, summing to 61 min.", "Together these used 16 vCPU-hours."]}}